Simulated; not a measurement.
{"formula": "CaYCu2Si4", "space_group": "Amm2", "property": "plasma frequency and Fermi velocity", "method": {"name": "r²SCAN", "program": "The DFT code and BoltzTraP2 26.3.1", "known_error": "In our tests on 28 metals, its plasma frequencies missed the measured ones by 13% in the median and were mostly too high, most of all in the magnets Fe and FeSn, at 1.7 and 2.6 times the measured."}, "notes": ["BoltzTraP2 interpolated the bands from 1714 irreducible k-points. The sums over the Fermi surface are at 300 K, without spin–orbit coupling. The plasma frequency is Drude's, unscreened. All electrons are taken to have one mean free path λ, which isn't calculated. Correlations that make electrons heavier are left out."], "structure": {"cell": {"a": 3.924, "b": 4.059, "c": 17.189}, "sites": [["Ca", "2a", 0, 0, 0], ["Y", "2b", 0.5, 0, 0.2058], ["Cu", "2a", 0, 0, 0.7761], ["Cu", "2b", 0.5, 0, 0.4312], ["Si", "2a", 0, 0, 0.3518], ["Si", "2a", 0, 0, 0.6427], ["Si", "2b", 0.5, 0, 0.5673], ["Si", "2b", 0.5, 0, 0.8538]], "relaxed_in": "r²SCAN", "starting_structure": "a calculated one from the Open Quantum Materials Database"}, "values": {"plasma_frequency_eV": 3.92, "rms_fermi_velocity_1e5_m_per_s": 6.68, "resistivity_times_mean_free_path_1e-16_ohm_m2": 23.1, "lowest_plasma_frequency_eV": 2.39, "highest_plasma_frequency_eV": 4.63, "resistivity_times_mean_free_path_along_best_axis_1e-16_ohm_m2": 17.5, "resistivity_times_mean_free_path_along_worst_axis_1e-16_ohm_m2": 52.2}, "ground_state": {"method": "r²SCAN", "program": "dft", "energy_above_hull_meV_per_atom": 54, "magnetic_order": "none"}, "notes_on_the_results": {"notes": ["The plasma frequency is 4.63 eV along b, 4.36 along a and 2.39 along c, with a root mean square of 3.92. On their own k-mesh, these sums have 0.23 states per eV and atom at the Fermi level.", "The resistivity times λ is 17.5 × 10⁻¹⁶ Ω m² along b, 18.7 along a and 52.2 along c, with a harmonic mean of 23.1."]}, "run_times": {"this_property": ["r²SCAN single point with band energies (8 atoms, 360 k-points, bands at 102 k-points): 27 s on 4 vCPUs (AMD EPYC).", "r²SCAN single point with band energies, 6 runs (8 atoms, 360 k-points): from 11 s (bands at 258 k-points) to 31 s (bands at 1,714 k-points) on 16 vCPUs (AMD EPYC), summing to 1.9 min.", "BoltzTraP2, band interpolation and Boltzmann transport, 4 runs (8 atoms, 5 bands): from 5 s (102 irreducible k-points) to 20 s (1,714 irreducible k-points) on 4 vCPUs (AMD EPYC), summing to 35 s.", "Together these used 35 vCPU-minutes."]}}